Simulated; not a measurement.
{"formula": "Sr2MnUO6", "space_group": "P2_1/c", "property": "refractive index and optical absorption", "method": {"name": "r²SCAN+U by independent particles, moved to HSE06's gap, without excitons, local fields, phonons or spin–orbit coupling", "program": "dft", "known_error": "We have no test on magnets, and in our tests on 54 other crystals with direct gaps over 1.2 eV, it missed the refractive index measured below the gap by 3% on average."}, "notes": ["Spin–orbit coupling, which is left out, narrows the band gap by an estimated 0.08 eV, and may move the onsets by as much.", "The onsets share the error of HSE06's gap. In our tests on eight chalcogenides of divalent manganese, HSE06 missed the measured gap by 0.3 eV on average, and was about 1 eV too narrow in the one oxide.", "Coordinates of k are in the reciprocal axes of the conventional cell.", "The remaining notes are on the crystal's structure and ground state.", "In our tests on oxides of divalent Mn or Ni, the gap in r²SCAN with a U was mostly too narrow, by up to 1.8 eV.", "r²SCAN+U can choose the wrong magnetic order, or give one to a crystal that really has none."], "caution": "The crystal's structure or ground state is in some doubt; see the notes after the results.", "structure": {"cell": {"a": 5.836, "b": 5.918, "c": 10.095, "beta": 125.06}, "sites": [["Sr", "4e", 0.239, 0.0408, 0.7485], ["Mn", "2a", 0, 0, 0], ["U", "2d", 0.5, 0, 0.5], ["O", "4e", 0.1719, 0.2031, 0.4578], ["O", "4e", 0.2507, 0.7158, 0.4531], ["O", "4e", 0.3401, 0.0266, 0.2552]], "relaxed_in": "r²SCAN+U (U = 1.7 eV on Mn and 1 eV on uranium)", "starting_structure": "a calculated one from the Materials Project"}, "values": {"refractive_index_at_long_wavelengths": 2.08, "electronic_permittivity": 4.33, "refractive_index_at_589_nm": 2.17, "refractive_index_at_589_nm_by_polarisation": {"at 4° from c": 2.16, "along b": 2.17, "nearly perpendicular to the bc plane": 2.18}, "birefringence_at_long_wavelengths": 0.014, "birefringence_at_589_nm": 0.015, "abbe_number": null, "onset_of_direct_absorption_at_1_per_μm_eV": 3.14, "onset_above_band_gap_eV": 0.72, "onset_of_direct_absorption_at_10_per_μm_eV": 3.23, "direct_absorption_at_589_nm_per_μm": 0, "efficiency_of_an_ideal_solar_cell_0.5_μm_thick_by_direct_absorption_percent": 4.4}, "ground_state": {"method": "r²SCAN+U", "program": "dft", "energy_above_hull_meV_per_atom": 14, "magnetic_order": "ferromagnetic", "kind_of_order_is_decided_in_this_method": false}, "notes_on_the_results": {"notes": ["Every transition is moved up by 1.18 eV, which makes the least direct gap 2.43 eV, as in HSE06. That is also its band gap, to within 0.02 eV.", "The transition across r²SCAN+U's least direct gap, at the zone-boundary point k = (0.5, 0, 0), is forbidden or nearly so: its Kane energy 2|p|²/m is under 0.01 eV. No transition at that point up to 3.0 eV higher has a mean Kane energy of 1 eV.", "Direct absorption that is under 1 per μm, but can still matter in a thick piece, begins at the least direct gap of 2.43 eV.", "The polarisations' onsets lie close together: their spread, from where one reaches 1 per μm to where all do, is 0.07 eV.", "Up to 9 eV, the mean ε₂, smoothed by 0.1 eV, has peaks of 1.6 at 3.3 eV, 3.7 at 4.6 eV, 2.5 at 5.5 eV and 3.3 at 7.4 eV.", "The mean index rises by 0.0852 from 656 to 486 nm, for an Abbe number of 13.7, which doesn't count, since the crystal absorbs at or near those wavelengths.", "Sunlight (AM1.5G) offers 7.3 mA/cm² above the band gap of 2.42 eV, of which a film 500 nm thick on a mirror, with no reflection at its front, absorbs 2.3. With only the radiative loss of a perfect absorber with that gap, a film's efficiency would be 4.4%.", "In a magnet one shift for all transitions is crude, and those within an ion's own shell, which colour many such crystals, are missing. If p, d or f levels of uranium form a band edge, spin–orbit coupling mixes them, which can brighten a weak or forbidden transition, though not one that parity forbids. r²SCAN+U misplaces the f levels of uranium, so the transitions from or to them are unreliable.", "The remaining notes are on the crystal's structure and ground state.", "The magnetic order is undecided, since the lowest states are too close to rank with confidence."]}, "run_times": {"this_property": ["HSE06 single point with band energies (20 atoms, 24 k-points, bands at 8 k-points, spin-polarised): 5.0 min on 16 vCPUs (AMD EPYC).", "r²SCAN+U single point with independent-particle optics, 2 runs (20 atoms, 160 k-points, spin-polarised): 63 s (1 k-point for the optics, 81 empty bands) and 19 min (115 empty bands, k·p interpolation between the k-points) on 16 vCPUs (AMD EPYC).", "Together these used 6.6 vCPU-hours."]}}